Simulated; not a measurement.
{"layers_of": "CN", "formula": "CN", "series": "Only the coverage changes.", "face": "Ti₅Si₃(0001)", "about": "Part of a network of reactions for the thermal atomic layer deposition of Ti5Si3 on itself. The slab was cut from the crystal at rev-vdW-DF2's lattice (a = 7.444, c = 5.105 Å), and is 7.7 Å thick, with its lowest 53% of atoms held and Si and Ti outermost. In rev-vdW-DF2 it had the lowest surface energy of 13 endings of 3 low-index faces that aren't polar, each in its smallest cell, at chemical potentials midway between those of the film's equilibria with its two neighbouring solids. It's a magnet in rev-vdW-DF2, with up to 0.3 μB on an atom, and the learned potentials that proposed its structures take no spin. In rev-vdW-DF2's tests of this slab with Cl, CO and an adatom, a finer k-mesh than the energies' moved an energy of adsorption by up to 0.005 eV (0.2%), and more held layers by 0.08 eV (3.8%), where the percentages are of those energies' mean size. The moments lie in the slab's held underside, and the calculated crystal has none. They vary by a few μB a cell with the method and the k-mesh, at little cost in energy. r²SCAN+rVV10 would make the clean slab a stronger magnet, and 10 meV an atom lower than without spin, but that state isn't used.", "method": "Plane-wave PAW DFT in our DFT code. rev-vdW-DF2 made the structures and vibrations, from starts that learned potentials proposed, and r²SCAN+rVV10, optB88-vdW and RPBE are single points on those structures. optB88-vdW is close kin to rev-vdW-DF2, so their agreement shows little. RPBE has no dispersion, so it binds large fragments too weakly, to the slab and to each other. A star marks what is adsorbed. Energies are electronic, with no zero-point energy unless they say so. PET-MAD ran with D3 dispersion. The slab is Ti54Si36, with its lowest 48 atoms held, in a cell of 1.44 nm² by 25 Å, with a dipole correction. Its k-mesh is 2×2 shifted for structures and 3×3 shifted for energies, which are extrapolated from a Gaussian smearing of 0.2 eV. Each energy had a search for lower electronic states. rev-vdW-DF2's also tested for a magnet, and the other methods have spin only where it found one. Each layer is the lowest that was found with every copy whole and touching the slab, and with no atom of the slab over about 1.8 Å from its site. It has to repeat with the cell, so an order that doesn't fit is missed. Copies may not come within bonding distance, of about 1.25 single bonds, except by metal, Si or B atoms, or as bare P. Nothing here tests a layer against breaking up, or against a compound of the film.", "known_errors": ["Against 9 binding energies of H, O and small molecules on Ru, Rh and Ir, derived from measurements, the mean absolute error was 0.33 eV (29% of the mean size) in rev-vdW-DF2, 0.49 (43%) in r²SCAN+rVV10, 0.33 (29%) in optB88-vdW and 0.29 (25%) in RPBE. In rev-vdW-DF2, all of them were too strong. RPBE's error is mostly that of NH₃ and two alkanes, which it binds too weakly or not at all. In rev-vdW-DF2, 7 differences between them of over 0.2 eV (0.61 on average) were 25% off, and 100% had the right sign. So rev-vdW-DF2 missed our pass mark (0.2 eV and 25%, with differences under 50% off and 85% right in sign). Trends between faces are barely tested. No measured case had a halogen, a precursor or a large ligand, or was on Mo or a compound.", "Against the 7 densest layers seen in vacuum on Ru and Rh, the mean absolute error was 0.10 of a layer (17% of the mean size) in rev-vdW-DF2, 0.14 (23%) in r²SCAN+rVV10, 0.10 (17%) in optB88-vdW and 0.08 (14%) in RPBE. Ours end where one more molecule binds by under 30 kT, partly at assumed temperatures, and Cl's and Br's were 56% and 31% too dense in rev-vdW-DF2, though slow sticking may limit the measured ones. Against 2 measured falls of binding with coverage on Ru, the mean absolute error was 0.18 eV (41% of the mean size) in rev-vdW-DF2, 0.15 (34%) in r²SCAN+rVV10, 0.18 (40%) in optB88-vdW and 0.07 (16%) in RPBE. So rev-vdW-DF2 met our pass mark (20% in the layers, and 0.2 eV and 50% in the falls). No measured case was of a large ligand, or on Mo or a compound.", "For 42 random fragments and faces, a search twice as long from another seed differed by 0.010 eV a copy on average over 216 counts (4% of their mean change with coverage), and 0.24 at worst, where no atom of the slab had moved by over 0.8 Å. Where one had, it was 0.037 eV a copy on average over 69 counts (11% of their mean change with coverage), and 0.23 at worst.", "In 54 random cases with no spin in the narrower cells, VASP's r²SCAN+rVV10 gave the changes in a copy's mean energy with coverage within 0.011 eV of this program's on average (2.4% of their mean size), and 0.05 eV at worst."], "search": "At each count the learned potential PET-MAD began 64 to 128 relaxations, of ordered and random arrangements and of changes to the lowest. Another learned potential also ranked the lowest, with short anneals. DFT relaxed up to 7 of each count, and a lower one may exist.", "reaction": "CH4(g) + NH3(g) → CN* + 3.5 H2(g)", "how_to_read": "A further copy's energy is the mean for those added since the row before. Structures have z from the clean slab's highest atom. Only the last listed copy vibrates, with everything else still, and it needn't be a typical one.", "clean_face_in_rev-vdW-DF2": {"sides_Å": [[12.89, 0.0], [-6.45, 11.17]], "repeats_of_its_smallest_cell": 3, "work_function_eV": 4.54, "highest_atoms_Å": "Ti 4.30 7.44 -1.13; Ti 4.30 0.00 -1.13; Ti -2.15 3.72 -1.13; Ti 2.15 3.72 -1.13; Ti -4.30 7.44 -1.14; Ti 8.60 0.00 -1.13; Ti 0.00 5.57 -0.20; Ti 6.45 9.29 -0.20; Ti 6.45 1.84 -0.20; Ti 4.82 4.66 -0.20; Ti -1.62 8.38 -0.20; Ti 11.27 0.94 -0.21; Ti 1.63 8.38 -0.20; Ti 1.63 0.94 -0.20; Ti 8.08 4.66 -0.20; Si 0.00 2.87 0.00; Si 6.45 6.60 0.00; Si 0.00 10.32 0.00; Si 2.49 6.01 0.00; Si -3.96 9.73 0.00; Si 8.94 2.28 0.00; Si 3.96 9.73 0.00; Si 3.96 2.28 0.00; Si -2.49 6.01 0.00"}, "layers": [{"copies": 1, "per_nm²": 0.7, "each_further_copy_eV": {"rev-vdW-DF2": 0.24, "r²SCAN+rVV10": 0.47, "optB88-vdW": 0.22, "RPBE": 1.11, "range": "0.89 eV, 175% of their mean size (0.25 eV without RPBE)", "signs": "agree"}, "in_rev-vdW-DF2": {"copies_by_their_bonds": {"C to 1 Si and 2 Ti; N to 3 Ti": 1}, "bonds_to_the_slab_Å": {"C–Si": "1.89", "C–Ti": "2.10", "N–Ti": "1.94 to 2.18"}, "mean_bader_charge_e": -1.97, "work_function_eV": 4.61, "moment_of_the_cell_μB": {"clean": 2.07, "with_it": 1.98}, "largest_move_of_a_slab_atom_Å": 0.24, "the_last_copy's_wavenumbers_cm-1": "360 379 404 453 464 1295", "structure_Å": "C 6.45 12.44 1.07; N 6.45 11.13 0.92"}}, {"copies": 4, "per_nm²": 2.8, "each_further_copy_eV": {"rev-vdW-DF2": 0.93, "r²SCAN+rVV10": 1.2, "optB88-vdW": 0.9, "RPBE": 1.76, "range": "0.86 eV, 72% of their mean size (0.30 eV without RPBE)", "signs": "agree"}, "mean_of_all_copies_eV": {"rev-vdW-DF2": 0.75, "r²SCAN+rVV10": 1.02, "optB88-vdW": 0.73, "RPBE": 1.6}, "in_rev-vdW-DF2": {"copies_by_their_bonds": {"C to 1 Si and 2 Ti; N to 3 Ti": 3, "C to 1 Si and 2 Ti; N to 1 Si and 2 Ti": 1}, "bonds_to_the_slab_Å": {"C–Si": "1.87 to 2.02", "C–Ti": "2.00 to 2.24", "N–Si": "1.99", "N–Ti": "1.94 to 2.24"}, "to_the_nearest_other_copy_Å": "3.26 to 5.15", "mean_bader_charge_e": -1.91, "work_function_eV": 4.84, "moment_of_the_cell_μB": {"clean": 2.07, "with_it": 1.09}, "largest_move_of_a_slab_atom_Å": 0.35, "the_last_copy_is_bonded": "C to 1 Si and 2 Ti; N to 3 Ti", "the_last_copy's_wavenumbers_cm-1": "358 395 407 444 474 1315", "structure_Å": "C 9.45 0.75 0.77; N 8.17 1.05 0.81; C 1.08 6.73 1.13; N -0.04 7.38 0.95; C 5.33 3.10 1.14; N 6.42 3.79 0.96; C 0.06 1.27 1.16; N 0.06 -0.02 0.97"}}, {"copies": 5, "per_nm²": 3.5, "each_further_copy_eV": {"rev-vdW-DF2": 2.18, "r²SCAN+rVV10": 2.51, "optB88-vdW": 2.16, "RPBE": 2.94, "range": "0.78 eV, 32% of their mean size (0.35 eV without RPBE)", "signs": "agree"}, "mean_of_all_copies_eV": {"rev-vdW-DF2": 1.04, "r²SCAN+rVV10": 1.32, "optB88-vdW": 1.02, "RPBE": 1.87}, "in_rev-vdW-DF2": {"copies_by_their_bonds": {"C to 1 Si and 2 Ti; N to 3 Ti": 3, "C to 1 Si and 2 Ti; N to 1 Si and 2 Ti": 2}, "bonds_to_the_slab_Å": {"C–Si": "1.85 to 2.05", "C–Ti": "1.99 to 2.26", "N–Si": "1.95", "N–Ti": "1.95 to 2.25"}, "to_the_nearest_other_copy_Å": "3.19 to 3.57", "mean_bader_charge_e": -1.95, "work_function_eV": 4.91, "moment_of_the_cell_μB": {"clean": 2.07, "with_it": 1.09}, "largest_move_of_a_slab_atom_Å": 0.35, "the_last_copy_is_bonded": "C to 1 Si and 2 Ti; N to 1 Si and 2 Ti", "the_last_copy's_wavenumbers_cm-1": "264 373 420 471 537 1251", "structure_Å": "C 1.09 6.70 1.15; N -0.02 7.37 0.99; C -5.36 10.49 1.14; N -6.49 11.16 0.98; C 7.51 2.97 1.23; N 6.42 3.66 1.02; C 4.89 6.45 0.84; N 5.37 7.67 0.80; C -1.60 10.17 0.81; N -1.09 11.39 0.78"}}, {"copies": 6, "per_nm²": 4.2, "each_further_copy_eV": {"rev-vdW-DF2": 2.2, "r²SCAN+rVV10": 2.55, "optB88-vdW": 2.19, "RPBE": 3.0, "range": "0.81 eV, 33% of their mean size (0.36 eV without RPBE)", "signs": "agree"}, "mean_of_all_copies_eV": {"rev-vdW-DF2": 1.23, "r²SCAN+rVV10": 1.52, "optB88-vdW": 1.21, "RPBE": 2.05}, "in_rev-vdW-DF2": {"copies_by_their_bonds": {"C to 1 Si and 2 Ti; N to 1 Si and 2 Ti": 3, "C to 1 Si and 2 Ti; N to 3 Ti": 3}, "bonds_to_the_slab_Å": {"C–Si": "1.85 to 2.05", "C–Ti": "1.99 to 2.25", "N–Si": "1.94", "N–Ti": "1.97 to 2.25"}, "to_the_nearest_other_copy_Å": "3.20", "mean_bader_charge_e": -1.94, "work_function_eV": 4.97, "moment_of_the_cell_μB": {"clean": 2.07, "with_it": 1.07}, "largest_move_of_a_slab_atom_Å": 0.36, "the_last_copy_is_bonded": "C to 1 Si and 2 Ti; N to 3 Ti", "the_last_copy's_wavenumbers_cm-1": "348 390 415 438 483 1325", "structure_Å": "C 11.28 2.70 0.82; N 11.78 3.92 0.80; C -1.61 10.14 0.82; N -1.11 11.36 0.80; C 4.83 6.42 0.82; N 5.34 7.64 0.80; C 1.07 6.67 1.17; N -0.02 7.37 1.00; C 7.52 2.95 1.17; N 6.42 3.65 1.00; C -5.38 10.39 1.17; N -6.47 11.09 1.00"}}, {"copies": 8, "per_nm²": 5.6, "mean_of_all_copies_eV": {"rev-vdW-DF2": 1.52, "r²SCAN+rVV10": 1.84, "optB88-vdW": 1.45, "RPBE": 2.3}, "in_rev-vdW-DF2": {"copies_by_their_bonds": {"C to 1 Si and 2 Ti; N to 3 Ti": 1, "C to 1 Si and 2 Ti; N to 1 Si and 2 Ti": 1, "C to 3 Ti; N to 2 Ti": 1, "C to 2 Si and 2 Ti; N to 1 Si and 2 Ti": 1, "C to 1 Si and 3 Ti; N to 1 Si and 2 Ti": 1, "C to 1 Si and 4 Ti; N to 5 Ti": 1, "C to 1 Si and 1 Ti": 1, "C to 1 Si and 2 Ti; N to 1 Ti": 1}, "bonds_to_the_slab_Å": {"C–Si": "1.84 to 2.32", "C–Ti": "2.04 to 2.56", "N–Si": "1.82 to 1.87", "N–Ti": "1.94 to 2.34"}, "to_the_nearest_other_copy_Å": "3.00 to 3.16", "mean_bader_charge_e": -1.73, "work_function_eV": 5.63, "moment_of_the_cell_μB": {"clean": 2.07, "with_it": 0.99}, "largest_move_of_a_slab_atom_Å": 0.82, "the_last_copy_is_bonded": "C to 1 Si and 2 Ti; N to 1 Ti", "the_last_copy's_wavenumbers_cm-1": "83 173 220 329 380 1887", "structure_Å": "C -5.30 10.44 1.08; N -6.41 11.12 0.97; C 9.29 7.12 0.75; N 8.13 6.42 0.75; C -0.32 7.75 1.18; N 0.82 7.41 1.49; C 1.23 11.91 0.68; N 1.32 10.56 0.82; C 2.22 4.72 0.78; N 0.98 4.23 0.77; C 6.20 4.38 -0.31; N 6.64 3.70 -1.47; C 10.46 1.43 2.01; N 9.92 1.75 3.01; C 4.55 2.72 1.64; N 4.98 3.58 2.34"}}, {"copies": 10, "per_nm²": 6.9, "mean_of_all_copies_eV": {"rev-vdW-DF2": 1.67, "r²SCAN+rVV10": 1.98, "optB88-vdW": 1.6, "RPBE": 2.46}, "in_rev-vdW-DF2": {"copies_by_their_bonds": {"C to 2 Si and 2 Ti; N to 1 Si and 2 Ti": 3, "C to 1 Si and 2 Ti; N to 1 Si and 2 Ti": 2, "C to 1 Si and 2 Ti; N to 3 Ti": 1, "C to 3 Ti; N to 2 Ti": 1, "C to 1 Si and 4 Ti; N to 5 Ti": 1, "C to 1 Si and 1 Ti; N to 1 Ti": 1, "C to 2 Ti; N to 1 Ti": 1}, "bonds_to_the_slab_Å": {"C–Si": "1.81 to 2.10", "C–Ti": "2.02 to 2.49", "N–Si": "1.80 to 1.90", "N–Ti": "1.94 to 2.31"}, "to_the_nearest_other_copy_Å": "2.55 to 3.15", "copies_under_a_slab_atom": 1, "mean_bader_charge_e": -1.87, "work_function_eV": 5.48, "moment_of_the_cell_μB": {"clean": 2.07, "with_it": 0.91}, "largest_move_of_a_slab_atom_Å": 1.08, "the_last_copy_is_bonded": "C to 1 Si and 2 Ti; N to 1 Si and 2 Ti", "the_last_copy's_wavenumbers_cm-1": "384 413 478 523 585 1112", "structure_Å": "C -5.53 10.38 1.40; N -6.55 11.07 1.06; C 9.13 7.45 0.83; N 8.12 6.46 0.68; C -0.29 7.80 1.18; N 0.78 7.31 1.51; C 1.16 11.78 0.68; N 1.44 10.47 0.82; C 2.39 4.59 0.86; N 1.12 4.25 0.86; C 6.16 4.43 -0.34; N 6.62 3.69 -1.44; C 9.93 1.72 1.98; N 10.89 1.27 2.51; C -1.42 4.53 0.70; N -2.77 4.60 0.68; C 5.71 2.99 1.96; N 5.25 3.89 2.59; C -3.27 11.52 0.63; N -2.79 10.24 0.76"}}, {"copies": 12, "per_nm²": 8.3, "mean_of_all_copies_eV": {"rev-vdW-DF2": 1.83, "r²SCAN+rVV10": 2.14, "optB88-vdW": 1.74, "RPBE": 2.58}, "in_rev-vdW-DF2": {"copies_by_their_bonds": {"C to 1 Si and 2 Ti; N to 1 Si and 2 Ti": 3, "C to 2 Si and 2 Ti; N to 1 Si and 2 Ti": 2, "C to 3 Ti; N to 2 Ti": 1, "C to 2 Ti; N to 1 Ti": 1, "C to 1 Si and 2 Ti; N to 1 Ti": 1, "C to 1 Si and 4 Ti; N to 5 Ti": 1, "C to 1 Si and 2 Ti; N to 3 Ti": 1, "C to 1 Si": 1, "C to 1 Si and 1 Ti; N to 1 Ti": 1}, "bonds_to_the_slab_Å": {"C–Si": "1.84 to 2.42", "C–Ti": "1.99 to 2.63", "N–Si": "1.75 to 1.95", "N–Ti": "1.93 to 2.50"}, "to_the_nearest_other_copy_Å": "2.46 to 3.01", "copies_under_a_slab_atom": 1, "mean_bader_charge_e": -1.66, "work_function_eV": 5.96, "moment_of_the_cell_μB": {"clean": 2.07, "with_it": 1.0}, "largest_move_of_a_slab_atom_Å": 1.16, "the_last_copy_is_bonded": "C to 1 Si and 1 Ti; N to 1 Ti", "the_last_copy's_wavenumbers_cm-1": "143 237 316 356 387 1918", "structure_Å": "C -0.42 7.77 1.15; N 0.66 7.32 1.50; C 7.53 3.18 1.70; N 7.96 4.19 2.15; C 5.10 8.04 0.80; N 3.76 8.24 0.69; C 4.49 2.56 1.40; N 5.10 3.42 1.97; C 6.43 5.52 -0.37; N 6.41 4.09 -0.83; C -5.16 10.71 1.18; N -6.37 11.14 1.05; C -1.30 4.53 0.73; N -2.64 4.63 0.66; C 6.16 6.18 2.90; N 5.92 6.06 4.03; C 2.55 4.62 0.76; N 1.24 4.42 0.90; C 9.01 8.01 0.78; N 7.69 7.77 0.85; C 1.41 10.33 0.94; N 0.81 11.48 0.81; C 12.04 2.31 2.40; N 11.13 1.55 2.48"}}, {"copies": 14, "per_nm²": 9.7, "mean_of_all_copies_eV": {"rev-vdW-DF2": 1.99, "r²SCAN+rVV10": 2.3, "optB88-vdW": 1.89, "RPBE": 2.73}, "in_rev-vdW-DF2": {"copies_by_their_bonds": {"C to 1 Si and 2 Ti; N to 1 Si and 2 Ti": 3, "C to 1 Si and 1 Ti; N to 1 Ti": 1, "C to 2 Si and 2 Ti; N to 1 Si and 2 Ti": 1, "C to 1 Si and 2 Ti; N to 2 Ti": 1, "N to 1 Ti": 1, "C to 3 Ti; N to 2 Ti": 1, "N to 1 Si": 1, "C to 1 Si and 2 Ti; N to 3 Ti": 1, "C to 1 Si and 4 Ti; N to 5 Ti": 1, "C to 2 Si and 2 Ti; N to 1 Si and 1 Ti": 1, "C to 2 Ti; N to 1 Ti": 1, "C to 2 Ti; N to 2 Ti": 1}, "bonds_to_the_slab_Å": {"C–Si": "1.82 to 2.39", "C–Ti": "1.94 to 2.61", "N–Si": "1.71 to 1.89", "N–Ti": "1.93 to 2.38"}, "to_the_nearest_other_copy_Å": "2.36 to 3.01", "copies_under_a_slab_atom": 2, "mean_bader_charge_e": -1.57, "work_function_eV": 6.26, "moment_of_the_cell_μB": {"clean": 2.07, "with_it": 0.95}, "largest_move_of_a_slab_atom_Å": 1.75, "the_last_copy_is_bonded": "C to 2 Ti; N to 2 Ti", "the_last_copy's_wavenumbers_cm-1": "232 290 317 381 416 1856", "structure_Å": "C 5.34 8.24 0.67; N 3.98 8.44 0.67; C 5.49 6.06 2.38; N 4.53 5.62 2.90; C 2.19 4.58 0.95; N 0.92 4.29 0.77; C -1.52 4.70 0.79; N -2.88 4.74 0.71; C -1.48 10.49 0.95; N -1.15 11.70 0.79; C 1.35 11.86 0.62; N 1.42 10.52 0.77; C 10.01 0.46 3.05; N 10.54 0.75 2.03; C -0.23 7.76 1.23; N 0.86 7.30 1.55; C -0.44 3.27 4.28; N -0.40 3.27 3.10; C -5.24 10.47 1.06; N -6.35 11.12 1.00; C 6.41 5.56 -0.63; N 6.45 4.11 -1.16; C -3.68 7.68 0.88; N -4.84 7.07 1.02; C 2.92 2.55 1.92; N 2.01 1.79 2.11; C 5.96 3.34 1.91; N 7.05 3.69 1.56"}}, {"copies": 15, "per_nm²": 10.4, "mean_of_all_copies_eV": {"rev-vdW-DF2": 2.1, "r²SCAN+rVV10": 2.42, "optB88-vdW": 2.0, "RPBE": 2.83}, "in_rev-vdW-DF2": {"copies_by_their_bonds": {"C to 1 Si and 2 Ti; N to 1 Si and 2 Ti": 3, "C to 1 Si": 2, "C to 1 Si and 2 Ti; N to 1 Ti": 2, "C to 2 Si and 2 Ti; N to 1 Si and 2 Ti": 2, "C to 1 Si and 1 Ti; N to 1 Si": 1, "C to 3 Ti; N to 2 Ti": 1, "C to 1 Si and 3 Ti; N to 1 Si and 2 Ti": 1, "C to 1 Si and 5 Ti; N to 6 Ti": 1, "C to 1 Si and 1 Ti; N to 1 Ti": 1, "C to 1 Si and 2 Ti; N to 3 Ti": 1}, "bonds_to_the_slab_Å": {"C–Si": "1.78 to 2.36", "C–Ti": "2.03 to 2.55", "N–Si": "1.75 to 1.98", "N–Ti": "1.98 to 2.47"}, "to_the_nearest_other_copy_Å": "2.37 to 2.95", "copies_under_a_slab_atom": 2, "mean_bader_charge_e": -1.63, "work_function_eV": 6.48, "moment_of_the_cell_μB": {"clean": 2.07, "with_it": 0.94}, "largest_move_of_a_slab_atom_Å": 1.34, "the_last_copy_is_bonded": "C to 1 Si and 2 Ti; N to 3 Ti", "the_last_copy's_wavenumbers_cm-1": "290 326 408 458 512 1531", "structure_Å": "C 1.69 1.80 1.93; N 1.23 2.59 2.71; C 4.09 9.86 2.95; N 4.32 9.51 4.04; C 8.37 2.78 1.37; N 7.55 3.49 1.88; C 2.48 4.62 0.71; N 1.17 4.40 0.78; C 1.87 10.25 0.83; N 1.05 11.39 0.69; C 5.63 7.96 0.75; N 4.56 8.74 0.49; C -0.42 7.73 1.12; N 0.67 7.24 1.41; C 9.12 7.61 0.92; N 8.20 6.61 1.05; C -3.03 10.53 0.49; N -1.71 10.42 0.77; C 6.34 5.45 -0.43; N 6.42 4.03 -0.96; C 6.02 5.90 2.92; N 5.76 5.73 4.04; C 5.05 2.61 1.35; N 4.63 3.46 2.08; C 11.53 2.17 2.17; N 10.64 1.38 2.29; C -2.53 4.69 0.70; N -1.21 4.49 0.83; C -5.73 10.27 1.53; N -6.53 11.12 1.08"}}, {"copies": 16, "per_nm²": 11.1, "mean_of_all_copies_eV": {"rev-vdW-DF2": 2.15, "r²SCAN+rVV10": 2.47, "optB88-vdW": 2.05, "RPBE": 2.9}, "in_rev-vdW-DF2": {"copies_by_their_bonds": {"C to 1 Si and 2 Ti; N to 1 Si and 2 Ti": 4, "C to 1 Si and 1 Ti; N to 1 Ti": 2, "C to 1 Si": 2, "C to 1 Si and 2 Ti; N to 2 Ti": 1, "C to 2 Si and 3 Ti; N to 1 Si and 2 Ti": 1, "C to 3 Ti; N to 2 Ti": 1, "C to 2 Si and 2 Ti; N to 1 Si and 2 Ti": 1, "C to 1 Si and 3 Ti; N to 1 Si and 2 Ti": 1, "C to 1 Si and 5 Ti; N to 6 Ti": 1, "C to 1 Si and 2 Ti; N to 1 Ti": 1, "C to 1 Si and 2 Ti; N to 3 Ti": 1}, "bonds_to_the_slab_Å": {"C–Si": "1.82 to 2.41", "C–Ti": "2.02 to 2.56", "N–Si": "1.77 to 1.95", "N–Ti": "1.93 to 2.58"}, "to_the_nearest_other_copy_Å": "2.36 to 2.93", "copies_under_a_slab_atom": 3, "mean_bader_charge_e": -1.57, "work_function_eV": 6.59, "moment_of_the_cell_μB": {"clean": 2.07, "with_it": 0.94}, "largest_move_of_a_slab_atom_Å": 1.35, "the_last_copy_is_bonded": "C to 1 Si and 2 Ti; N to 3 Ti", "the_last_copy's_wavenumbers_cm-1": "314 383 418 488 572 1583", "structure_Å": "C 1.29 2.27 2.17; N 2.21 1.54 2.29; C 4.06 9.78 2.74; N 4.26 9.60 3.87; C 8.34 2.79 1.38; N 7.53 3.52 1.88; C 2.41 4.69 0.63; N 1.11 4.43 0.73; C 1.42 10.33 0.98; N 0.91 11.52 0.74; C 6.29 8.18 0.52; N 5.19 8.91 0.29; C -0.51 7.68 1.15; N 0.54 7.20 1.52; C 9.09 7.54 1.00; N 8.21 6.53 1.09; C -3.02 10.41 0.47; N -1.70 10.38 0.81; C 6.34 5.49 -0.45; N 6.41 4.08 -0.99; C 6.34 6.05 3.12; N 6.38 5.85 4.26; C 5.04 2.81 1.38; N 4.63 3.64 2.14; C 3.43 7.35 0.95; N 4.44 6.61 1.19; C 11.48 2.24 2.20; N 10.59 1.47 2.35; C -2.57 4.71 0.67; N -1.25 4.51 0.79; C -5.67 10.44 1.50; N -6.53 11.22 1.03"}}], "denser_layers": "The search stopped once further copies bound over 3.5 eV more weakly than a lone one on PET-MAD. The last rows may lie past any real saturation.", "unevenness": "In rev-vdW-DF2 these counts lie above patches of a thinner and a denser layer: 15 (0.37 eV a cell). Either the copies gather into islands, or the denser layer rebuilds the face, or the cell or the search missed a lower arrangement.", "lower_structures": ["In rev-vdW-DF2, with 10 in the cell, a start in which one of the slab's atoms left its site ended 0.95 eV a cell lower, so that layer is at best metastable.", "In rev-vdW-DF2, with 12 in the cell, a start in which a copy broke up ended 1.76 eV a cell lower, so that layer is at best metastable.", "In rev-vdW-DF2, with 14 in the cell, a start in which one of the slab's atoms left its site ended 0.24 eV a cell lower, so that layer is at best metastable.", "In rev-vdW-DF2, with 15 in the cell, a start in which one of the slab's atoms left its site ended 0.68 eV a cell lower, so that layer is at best metastable."], "whether_the_methods_agree_on_further_copies": {"margin_eV": 0.05, "on_each_member's_sign": {"agree": 4, "disagree": 0}, "on_each_pair's_order": {"agree": 5, "disagree": 0, "too_close_to_tell": 1}}, "doubts": ["Some of these results are doubtful; see the notes after them."], "notes_on_the_results": {"doubts": ["The layer of 1 has no spin in r²SCAN+rVV10, which would make the slab a stronger magnet. Its energy includes rev-vdW-DF2's change with spin less the clean slab's, of -0.01 eV.", "The layer of 1 had the program's warning on its electronic state: unconfirmed state.", "The layer of 4 has no spin in r²SCAN+rVV10, which would make the slab a stronger magnet. Its energy includes rev-vdW-DF2's change with spin less the clean slab's, of -0.01 eV.", "The layer of 4 had the program's warning on its electronic state: unconfirmed state.", "The layer of 5 has no spin in r²SCAN+rVV10, which would make the slab a stronger magnet. Its energy includes rev-vdW-DF2's change with spin less the clean slab's, of -0.01 eV.", "The layer of 5 had the program's warning on its electronic state: unconfirmed state.", "The layer of 6 has no spin in r²SCAN+rVV10, which would make the slab a stronger magnet. Its energy includes rev-vdW-DF2's change with spin less the clean slab's, of -0.01 eV.", "The layer of 6 had the program's warning on its electronic state: unconfirmed state.", "The layer of 8 has no spin in r²SCAN+rVV10, which would make the slab a stronger magnet. Its energy includes rev-vdW-DF2's change with spin less the clean slab's, of 0.00 eV.", "The layer of 8 had the program's warning on its electronic state: unconfirmed state.", "The layer of 10 has no spin in r²SCAN+rVV10, which would make the slab a stronger magnet. Its energy includes rev-vdW-DF2's change with spin less the clean slab's, of 0.00 eV.", "The layer of 12 has no spin in r²SCAN+rVV10, which would make the slab a stronger magnet. Its energy includes rev-vdW-DF2's change with spin less the clean slab's, of 0.00 eV.", "The layer of 14 has no spin in r²SCAN+rVV10, which would make the slab a stronger magnet. Its energy includes rev-vdW-DF2's change with spin less the clean slab's, of 0.00 eV.", "The layer of 14 had the program's warning on its electronic state: unconfirmed state.", "The layer of 15 has no spin in r²SCAN+rVV10, which would make the slab a stronger magnet. Its energy includes rev-vdW-DF2's change with spin less the clean slab's, of 0.00 eV.", "The layer of 16 has no spin in r²SCAN+rVV10, which would make the slab a stronger magnet. Its energy includes rev-vdW-DF2's change with spin less the clean slab's, of 0.00 eV.", "The layer of 16 had the program's warning on its electronic state: unconfirmed state.", "With 8, 10, 12, 14, 15, 16 in the cell, atoms of the slab move by up to 1.8 Å, which the listed structures don't show. So those energies include a lifting of atoms or a rebuilding of the face, which wasn't searched for itself. They can lie several eV a cell above the lowest, so no further copy's energy is listed between such a row and the next."]}, "run_times": ["a search for a fragment's layers with the learned potential PET-MAD (126 atoms): 4,444 s on 16 vCPUs (Intel Xeon).", "anneals by molecular dynamics, and relaxations with a learned potential, and not DFT, 10 runs (92 to 122 atoms): 101 to 158 s each on one shared H100.", "relaxations with a learned potential, and not DFT, 10 runs (92 to 122 atoms): 1 to 5 s each on one shared H100.", "rev-vdW-DF2 relaxation of a slab in our DFT code, 44 runs (90 to 122 atoms): 269 to 1,462 s each on 16 vCPUs (AMD EPYC, Intel Xeon).", "rev-vdW-DF2 single point on a slab in our DFT code, with a search for lower electronic states, 16 runs (90 to 122 atoms): 38 to 9,352 s each on 16 vCPUs (AMD EPYC, Intel Xeon).", "r²SCAN+rVV10 single point on a slab in our DFT code, with a search for lower electronic states, 11 runs (90 to 122 atoms): 183 to 804 s each on 16 vCPUs (AMD EPYC, Intel Xeon).", "optB88-vdW single point on a slab in our DFT code, with a search for lower electronic states, 4 runs (90 to 100 atoms): 736 to 2,783 s each on 16 vCPUs (AMD EPYC, Intel Xeon).", "RPBE single point on a slab in our DFT code, with a search for lower electronic states, 4 runs (90 to 100 atoms): 878 to 2,198 s each on 16 vCPUs (AMD EPYC, Intel Xeon).", "rev-vdW-DF2 force constants of an adsorbate by finite differences in our DFT code, 10 runs (92 to 122 atoms): 456 to 1,142 s each on 16 vCPUs (AMD EPYC, Intel Xeon).", "rev-vdW-DF2 single point on a slab in our DFT code, with a search for lower electronic states, 7 runs (102 to 122 atoms): 537 to 1,098 s each on 32 vCPUs (AMD EPYC, Intel Xeon).", "optB88-vdW single point on a slab in our DFT code, with a search for lower electronic states, 7 runs (102 to 122 atoms): 430 to 2,732 s each on 32 vCPUs (AMD EPYC, Intel Xeon).", "RPBE single point on a slab in our DFT code, with a search for lower electronic states, 7 runs (102 to 122 atoms): 518 to 1,460 s each on 32 vCPUs (AMD EPYC)."]}